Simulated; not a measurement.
{"formula": "TlCuSe2", "space_group": "I-42d", "property": "relaxed structure and ground state", "method": {"name": "PBEsol", "program": "VASP 6.6.1", "in_general": "The crystal is relaxed with density functional theory in VASP, a plane-wave PAW code, using PBEsol, a GGA functional, with spin. DFT starts from a learned potential's guess (PET-MAD or PET-OMat) where that lies near the starting structure, and from the starting structure too where the guess goes far. A few collinear magnetic orders are tried wherever a moment survives, and the relaxation keeps the starting symmetry unless such an order lowers it. All this is at 0 K, for perfectly ordered crystals, without zero-point energy, spin–orbit coupling, a Hubbard U or long-range dispersion forces. VASP gives the energies, forces and stresses, and our own optimiser moves the atoms and the cell, with the stress corrected for the finite cutoff."}, "structure": {"cell": {"a": 5.848, "c": 11.773}, "sites": [["Tl", "4a", 0, 0, 0], ["Cu", "4b", 0, 0, 0.5], ["Se", "8d", 0.2987, 0.25, 0.125]], "relaxed_in": "PBEsol", "starting_structure": "a measured one from the Crystallography Open Database", "before_relaxation": {"space_group": "I-42d", "cell": {"a": 5.844, "c": 11.623}, "sites": [["Tl", "4a", 0, 0, 0], ["Cu", "4b", 0, 0, 0.5], ["Se", "8d", 0.27, 0.25, 0.125]]}}, "values": {"volume_Å3_per_atom": 25.16, "density_g_per_cm3": 7.03, "formation_energy_eV_per_atom": -0.203, "band_gap_eV": 0.0, "magnetic_order": "none"}, "measured": ["Measured at an unlisted temperature: a = 5.844 Å and c = 11.623 Å (Hahn et al., Zeitschrift für anorganische und allgemeine Chemie 271, 153, 1953; COD 1542209). The relaxed volume is 1.4% larger. In the measured cell, the relaxed fractional coordinates put every atom within 0.17 Å of its measured place."], "notes_on_the_results": {"notes": ["Relaxed TlCuSe₂: space group I-42d, 8 atoms in the primitive cell, 25.16 Å³ per atom, 7.03 g/cm³", "Neighbours: Tl has 4 Se at 2.71 Å [TlSe₄ tetrahedron, angles 107 to 114°]. Cu has 4 Se at 2.39 Å [CuSe₄ tetrahedron, angles 104 to 112°]. Se has 2 Cu at 2.39 Å (121° apart) and 2 Tl at 2.71 Å.", "DFT ends in this structure both from the starting structure and from a learned potential's guess.", "Formation energy: −0.203 eV per atom, from hcp Tl (space group P6_3/mmc), fcc Cu (space group Fm-3m) and trigonal Se (space group P3_121).", "Magnetism: no moments. No lower state came from starting with parallel spins.", "Band gap (PBEsol): none, as the valence and conduction bands overlap, by at least 0.09 eV. The density of states at the Fermi level, averaged over about 0.1 eV, is 0.08 per eV per atom."]}, "run_times": {"this_calculation": ["VASP, PBEsol single point, 5 runs (8 atoms): from 21 s (147 k-points, light settings) to 48 s (147 k-points, spin-polarised, light settings) on 16 vCPUs (AMD EPYC), summing to 3.0 min.", "The learned potential PET-OMat, finite-difference Hessian to precondition DFT's relaxation, 2 runs (8 atoms): 7 to 8 s each on 4 vCPUs (Intel Xeon).", "VASP, PBEsol relaxation, 2 runs (8 atoms): 57 s (36 k-points, 5 steps) and 94 s (5×5×5 k-mesh, 3 steps) on 16 vCPUs.", "VASP, PBEsol single point with band energies (8 atoms, 245 k-points, bands at 282 k-points): 4.8 min on 16 vCPUs (AMD EPYC).", "Together these used 2.7 vCPU-hours."]}}